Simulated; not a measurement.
{"step": "AlH2(Cp)* → AlH(Cp)* + H*", "abbreviations": {"Cp": "cyclopentadienyl, C5H5"}, "face": "RhAl(110)", "about": "Part of a network of reactions for the thermal atomic layer deposition of RhAl on itself. The slab was cut from the crystal at rev-vdW-DF2's lattice (a = 2.990 Å), and is 6.4 Å thick, with its lowest 50% of atoms held and Al and Rh outermost. In rev-vdW-DF2 it had the lowest surface energy of 8 endings of 5 low-index faces that aren't polar, each in its smallest cell, at chemical potentials midway between those of the film's equilibria with its two neighbouring solids. In rev-vdW-DF2's tests of this slab with Cl, CO and an adatom, a finer k-mesh than the energies' moved an energy of adsorption by up to 0.04 eV (2.3%), a wider cell (where the site was the same) by 0.009 eV (0.5%), and more held layers by 0.06 eV (3.7%), where the percentages are of those energies' mean size.", "method": "Plane-wave PAW DFT in our DFT code. rev-vdW-DF2 made the structures and vibrations, from starts that learned potentials proposed, and r²SCAN+rVV10, optB88-vdW and RPBE are single points on those structures. optB88-vdW is close kin to rev-vdW-DF2, so their agreement shows little, and RPBE has no dispersion, so it binds large fragments too weakly. A star marks what is adsorbed. Each fragment is alone in its cell on a clean face, where a film that grows is crowded and rough. Energies are electronic, with no zero-point energy unless they say so. The slab is Al32Rh32, with its lowest 32 atoms held, in a cell of 1.01 nm² by 25 Å, with a dipole correction. Its k-mesh is 2×2 shifted for structures and 3×3 for energies, which are extrapolated from a Gaussian smearing of 0.2 eV. Each energy had a search for lower electronic states. rev-vdW-DF2's also tested for a magnet, and the other methods have spin only where it found one. Wavenumbers are with the slab held still, so by the reduced mass the stretch of a bond to one of its atoms is too low, by up to about half where that atom is much the lighter. Reactants and products are each at their lowest found, and apart, from runs that aren't among those timed here. Free molecules and solids were relaxed in rev-vdW-DF2 too, in cells and meshes of their own, and each method has one cutoff for them and the slab. Atoms count as bonded within 1.22 times the sum of their covalent radii plus 0.1 Å, and hollows of different stacking aren't told apart.", "search": "The learned potential PET-MAD began 18 scans and 40 guesses with the bonds half made, and refined the lowest, which it also tried at 24 other places. Another learned potential climbed from 32 copies of the lowest tops. DFT tried 1 of the lowest paths, and a lower one may exist. Moves between sites and conformers are taken to be faster than the step. One calculator jumped between all these structures, which is the likely cause of any warning on its trajectory's energy.", "known_errors": ["Against 15 barriers of small molecules on Ru, Rh, Ir and NiAl, derived from measurements (three are those of functionals that match molecular beams, one of them RPBE), the mean absolute error was 0.41 eV (46% of the mean size) in rev-vdW-DF2, 0.50 (55%) in r²SCAN+rVV10, 0.35 (39%) in optB88-vdW and 0.16 (18%) in RPBE. On average rev-vdW-DF2 put the 7 from the gas 0.56 eV (77%) too low, the 5 splittings on the surface 0.29 eV (31%) too low and the 3 recombinations 0.28 eV (22%) too high. In rev-vdW-DF2, 29 differences between them of over 0.2 eV (0.87 on average) were 58% off, and 86% had the right sign. So rev-vdW-DF2 missed our pass mark (0.2 eV and 25%, with differences under 50% off and 85% right in sign). RPBE met it. Trends between faces are barely tested. No measured case had a halogen, a precursor or a large ligand, or was on Mo or a silicide.", "In all 26 whole reactions that were checked against tabulated enthalpies (of metal halides, carbonyls and RuO₄), all four methods put the way from the gaseous precursor to the film too far uphill, by a mean 1.6 to 1.9 eV a molecule (47% to 57% of the mean size). Their spread doesn't show this error, and how it's shared among the steps is unknown.", "A random 162 steps were searched again on PET-MAD alone, about three times as hard and from another seed. In rev-vdW-DF2 its top was over 0.1 eV lower (about 14% of a typical barrier) in 24, and that much higher in 11. Only 10 of the lower ones were converged saddles that lead to the products, and those were at most 0.5 eV lower.", "As a test of the program alone, VASP made r²SCAN+rVV10 single points on the same structures for 1099 steps of smaller fragments without spin. Its barriers differed from our DFT code's by a mean 0.004 eV (0.6% of their mean size), and by at most 0.03."], "outcome": "The top is a saddle that was converged on DFT's forces, with a negative curvature along its mode. DFT relaxations from its two sides gave the structures before and after it. Those could stop at 0.05 eV/Å, so either may be a shelf and no true minimum.", "top_above_the_reactants_eV": {"rev-vdW-DF2": 0.05, "r²SCAN+rVV10": 0.05, "optB88-vdW": 0.07, "RPBE": 0.06, "range": "0.02 eV, of values near zero (0.02 eV without RPBE)"}, "top_above_the_free_molecule_eV": {"rev-vdW-DF2": -3.27, "r²SCAN+rVV10": -3.76, "optB88-vdW": -2.96, "RPBE": -1.73, "range": "2.03 eV, 69% of their mean size (0.80 eV without RPBE)", "signs": "agree"}, "reaction_energy_eV": {"rev-vdW-DF2": -0.01, "r²SCAN+rVV10": 0.01, "optB88-vdW": 0.01, "RPBE": 0.0, "range": "0.02 eV, of values near zero (0.02 eV without RPBE)", "signs": "too near zero to tell"}, "rates": {"about": "By transition-state theory, at kT/h over the highest in free energy of the top and the two sides, with no tunnelling, diffusion or count of equivalent paths. Where two fragments meet, a constant is per site, and is to be multiplied by both coverages. The adsorbate's atoms vibrate harmonically on a rigid slab, with imaginary modes and those under 50 cm⁻¹ raised to that, which understates the entropy of what is loosely bound.", "°C": [200, 300, 400], "forward": {"rev-vdW-DF2_zero_point_change_to_the_top_eV": -0.04, "rev-vdW-DF2_prefactor_over_the_top_at_300_°C_per_s": "8.3e+12", "log10_rate_constant_per_s": {"rev-vdW-DF2": [12.8, 12.8, 12.9], "r²SCAN+rVV10": [12.8, 12.8, 12.9], "optB88-vdW": [12.6, 12.7, 12.8], "RPBE": [12.7, 12.8, 12.8], "range": [0.2, 0.1, 0.1], "range_without_RPBE": [0.2, 0.1, 0.1]}}, "backward": {"rev-vdW-DF2_zero_point_change_to_the_top_eV": -0.02, "rev-vdW-DF2_prefactor_over_the_top_at_300_°C_per_s": "8.0e+12", "log10_rate_constant_per_s": {"rev-vdW-DF2": [12.4, 12.5, 12.6], "r²SCAN+rVV10": [12.6, 12.7, 12.8], "optB88-vdW": [12.5, 12.6, 12.7], "RPBE": [12.4, 12.5, 12.6], "range": [0.2, 0.2, 0.2], "range_without_RPBE": [0.2, 0.2, 0.2]}}, "from_the_gas": {"about": "Of an ideal gas that is trapped at every collision, and then either leaves or takes this step, on 15 sites a nm².", "collisions_per_site_and_s_at_10_Pa": [8300.0, 7600.0, 7000.0], "log10_chance_per_collision": {"rev-vdW-DF2": [0.0, 0.0, 0.0], "r²SCAN+rVV10": [0.0, 0.0, 0.0], "optB88-vdW": [0.0, 0.0, 0.0], "RPBE": [0.0, 0.0, 0.0], "range": [0.0, 0.0, 0.0], "range_without_RPBE": [0.0, 0.0, 0.0]}}}, "in_rev-vdW-DF2": {"apart": {"AlH2(Cp)*": "Al to 2 Al and 2 Rh; C to 1 Rh (×4); C to 1 Al; H to 1 Rh", "AlH(Cp)*": "Al to 2 Al and 2 Rh; C to 1 Al; C to 1 Rh (×4)", "H*": "H to 1 Al and 2 Rh"}, "along_the_path": {"before": {"eV_against_the_top_on_the_structures_mesh": -0.06, "parting_Al1–H13_Å": 1.99, "bonded": "Al to 2 Al and 2 Rh; C to 1 Rh (×4); C to 1 Al; H to 1 Rh"}, "top": {"eV_against_the_top_on_the_structures_mesh": 0.0, "parting_Al1–H13_Å": 2.72, "bonded": "Al to 2 Al and 2 Rh; C to 1 Rh (×4); C to 1 Al; H to 1 Rh"}, "after": {"eV_against_the_top_on_the_structures_mesh": -0.03, "parting_Al1–H13_Å": 3.13, "bonded": "Al to 2 Al and 2 Rh; C to 1 Rh (×4); C to 1 Al; H to 2 Rh"}}, "at_the_top": {"bonds_to_the_slab_Å": {"Al1–Rh(s)": [2.47, 2.55], "Al1–Al(s)": [2.61, 3.09], "C2–Rh(s)": [2.26], "C4–Rh(s)": [2.27], "C6–Rh(s)": [2.26], "C8–Rh(s)": [2.26], "C10–Al(s)": [2.27], "H13–Rh(s)": [1.69]}, "own_bonds_Å": {"C2–C4": 1.43, "C4–C6": 1.48, "C6–C8": 1.43, "Al1–C10": 2.25, "C2–C10": 1.51, "C8–C10": 1.51, "Al1–H12": 1.59}, "bader_charge_e": -0.07, "bader_charges_e": {"Al1": 1.94, "C2": -0.13, "C4": -0.14, "C6": -0.14, "C8": -0.12, "C10": -0.68}, "work_function_eV": {"clean": 5.05, "with_it": 4.37}, "d_band_centre_of_the_bonded_atoms_when_clean_eV": -1.61, "largest_move_of_a_slab_atom_Å": 0.15, "wavenumbers_cm-1": "274i 131 140 150 212 214 249 305 328 347 433 508 522 565 614 749 751 801 805 860 906 912 946 953 973 1031 1037 1151 1221 1290 1317 1357 1547 1841 2868 3071 3073 3083 3092", "structure_Å": "Al1 0.00 0.00 1.85; C2 1.95 -2.70 2.06; H3 1.18 -3.34 2.49; C4 3.32 -3.11 2.03; H5 3.68 -4.05 2.44; C6 4.16 -1.89 2.02; H7 5.17 -1.89 2.43; C8 3.30 -0.75 2.04; H9 3.62 0.20 2.47; C10 1.87 -1.20 2.20; H11 1.53 -0.96 3.23; H12 -0.42 0.36 3.35; H13 1.74 1.97 1.14; Al(s) -1.96 1.50 -0.01; Al(s) 1.52 -0.98 -0.03; Rh(s) 0.66 1.53 -0.08; Rh(s) -1.07 -0.93 -0.17; Rh(s) 2.43 -3.39 -0.04; Rh(s) 4.12 -0.99 -0.05"}}, "notes": ["No barrier was sought between the gas and its adsorbed state."], "notes_on_the_results": {"doubts": ["AlH2(Cp)* has a ring that lies on the slab, and holds its Al by only one carbon, so it's well on the way to splitting.", "AlH(Cp)* has a ring that lies on the slab, and holds its Al by only one carbon, so it's well on the way to splitting."]}, "run_times": ["a search for a fragment's poses with the learned potential PET-MAD (77 atoms): 421 s on 16 vCPUs (AMD EPYC).", "a search for a step's saddles with the learned potential PET-MAD (77 atoms): 253 s on 16 vCPUs (Intel Xeon).", "rev-vdW-DF2 search for a saddle and its ends in our DFT code, with the learned potential PET-MAD choosing the steps (77 atoms): 396 s on 16 vCPUs (Intel Xeon).", "rev-vdW-DF2 relaxation of a slab in our DFT code (64 atoms): 21 s on 16 vCPUs (AMD EPYC).", "rev-vdW-DF2 single point on a slab in our DFT code, with a search for lower electronic states, 3 runs (64 to 77 atoms): 12 to 232 s each on 16 vCPUs (AMD EPYC).", "r²SCAN+rVV10 single point on a slab in our DFT code, with a search for lower electronic states, 2 runs (64 to 77 atoms): 72 to 219 s each on 16 vCPUs (AMD EPYC, Intel Xeon).", "optB88-vdW single point on a slab in our DFT code, with a search for lower electronic states, 2 runs (64 to 77 atoms): 21 to 110 s each on 16 vCPUs (AMD EPYC, Intel Xeon).", "RPBE single point on a slab in our DFT code, with a search for lower electronic states, 2 runs (64 to 77 atoms): 18 to 64 s each on 16 vCPUs (AMD EPYC, Intel Xeon).", "searches for saddles and their ends with a learned potential, and not DFT (77 atoms): 16 s on one shared H100.", "rev-vdW-DF2 force constants of an adsorbate by finite differences in our DFT code, 3 runs (77 atoms): 284 to 484 s each on 16 vCPUs (AMD EPYC, Intel Xeon)."]}